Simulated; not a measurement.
{"formula": "Ti3Zn4", "space_group": "P6_3/m", "property": "magnetic ground state among collinear orders", "method": {"name": "r²SCAN", "program": "dft", "known_error": "On metals with no moment on V to Ni or in an f shell in our tests, it told rightly whether a magnet has a net moment or is an antiferromagnet in 4 of 7, gave moments to 7 of 18 that have no magnetic order, and made weak magnets' moments several times too large. Its competing phases and elements may have used any of our builds. Put on one zero, their energies agreed within 0.13 meV per atom in nine of ten, but about one magnetic run in fifty ended in another state."}, "notes": ["The moments are spins alone, and a site's is that within a sphere whose radius is about 0.4 of its atom's shortest bond.", "r²SCAN can give a metal moments that are too large, or that the real one lacks, and can choose the wrong order."], "caution": "Some of these results are doubtful; see the notes after them.", "values": {"magnetic_order": "ferrimagnetic", "kind_of_order_is_decided_in_this_method": false, "net_moment_μB_per_formula_unit": 1.05, "magnetisation_T": 0.11, "site_moments_μB": {"Ti": {"from": -0.98, "to": 0.88}}, "spin_polarisation_at_fermi_level_percent": -15, "list_of_orders": [{"order": "spins opposed in none of the Ti–Ti pairs at 2.81 Å, 1/3 at 2.91 Å, 2/3 at 5.51 Å and 2/3 at 6.25 Å", "energy_meV_per_magnetic_atom": -0.7}, {"order": "parallel spins", "energy_meV_per_magnetic_atom": 0}, {"order": "spins opposed in none of the Ti–Ti pairs at 2.81 Å, 2/3 at 2.91 Å, 2/3 at 5.51 Å and none at 6.25 Å", "energy_meV_per_magnetic_atom": 6.8}, {"order": "spins opposed in none of the Ti–Ti pairs at 2.81 Å, none at 2.91 Å, all at 5.51 Å and half at 6.25 Å (0.9 μB on only 2/3 of the Ti)", "energy_meV_per_magnetic_atom": 28}, {"order": "spins opposed in all of the Ti–Ti pairs at 2.81 Å, all at 2.91 Å, all at 5.51 Å and all at 6.25 Å (0.2 μB on only 2/3 of the Ti)", "energy_meV_per_magnetic_atom": 114}]}, "structure": {"cell": {"a": 7.501, "c": 4.423}, "sites": [["Ti", "6h", 0.464, 0.0947, 0.25], ["Zn", "2c", "1/3", "2/3", 0.25], ["Zn", "6h", 0.0453, 0.812, 0.25]], "relaxed_in": "r²SCAN", "starting_structure": "a calculated one from the Open Quantum Materials Database"}, "ground_state": {"method": "r²SCAN", "program": "dft", "energy_above_hull_meV_per_atom": 108}, "notes_on_the_results": {"notes": ["By their coarse meshes of k-points, the list's energies can be several meV off.", "The polarisation is averaged over about 0.1 eV, and is negative since it favours the minority spin.", "Another structure of this formula, one from Alexandria in space group R-3, lies 24 meV per atom below the crystal.", "The magnetic order is undecided, since the lowest states are too close to rank with confidence. One of them has opposed spins and no net moment, and the values are for another. Spins are parallel out to 2.82 Å, and opposed in 1/3 of the Ti–Ti pairs at 2.89 Å and in 1/3 at 3.88 Å.", "This is the lowest state found from 11 collinear starts. The list's distances and energies, per Ti, are from rougher runs with fewer k-points, on the structure relaxed from parallel spins. The order that ends lowest has none at 2.81 Å, 1/3 at 2.91 Å, 2/3 at 5.51 Å and 1/3 at 6.25 Å opposed. With the two compared states relaxed and with the full k-points, this state lies 5.6 meV per Ti below parallel spins. The order that is lowest in the list ends 1.5 meV per Ti above this one. The list leaves out further states, from +34 up.", "In its magnetic order, a distortion strains the crystal by up to 0.4% and shifts atoms by up to 0.05 Å, which is averaged out in the structure that is given."]}}